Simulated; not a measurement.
{"formula": "ScNiIrSi3", "space_group": "I4/mmm", "property": "orbital make-up of the electronic states", "method": {"name": "r²SCAN, with Löwdin's projections of the states", "program": "our DFT code", "known_error": "In our tests on 61 crystals, our DFT code and VASP agreed within 0.05 eV on a centre and 1 point on a share nine times in ten, but another choice of orbitals often changes a share by 10 to 60% of itself, and typically moves a centre by 0.1 eV, or by 0.3 for an early metal's d and 0.7 for a metal's p."}, "notes": ["Our DFT code projects the states on free atoms' orbitals, made orthogonal by Löwdin's method, and our own script averages over energy, so counts and shares are approximate.", "A shell's centre is the mean energy of the middle 80% of its filled states, over all its element's atoms, and its marks are the means around their 10% and 90% points. Its count includes its share of the bonds, so a formally empty shell has one too.", "Energies are from the Fermi level, and states are counted down to −12 eV, or −17 for Sc 3d and Si 3p. A shell may have gaps between its marks, so its centre is a mean and needn't be a level. Weight in a distant band can pull a mark far out, and the centre too.", "Densities of states are of both spins, and are converged to about 5%, except beside narrow peaks and in dips. Those at the Fermi level are averaged over about 0.1 eV, so beside a steep edge they take in its tail.", "The rest of the states lies in shells that aren't named, such as most elements' outer s, or in no orbital, as between the atoms. Most metals' empty p shells aren't projected on, so their neighbours' counts and shares take in part of that weight.", "The d shell of Sc is wide enough to take in part of the neighbours' states, so its weight in the filled states and at the Fermi level can be too high.", "These states are calculated without spin–orbit coupling, which would split Ir 5d."], "structure": {"cell": {"a": 3.926, "c": 23.344}, "sites": [["Sc", "4e", 0, 0, 0.1464], ["Ni", "4e", 0, 0, 0.4027], ["Ir", "4d", 0, 0.5, 0.25], ["Si", "4e", 0, 0, 0.3077], ["Si", "8g", 0, 0.5, 0.0507]], "relaxed_in": "r²SCAN", "starting_structure": "a calculated one, made by putting other elements into a structure from the Materials Project or the Crystallography Open Database and relaxing it with the learned potential PET-OMat"}, "values": {"filled_shells": {"Sc 3d": {"electrons_per_atom": 1.9, "centre_eV": -2.42, "lower_mark_eV": -6.9, "upper_mark_eV": -0.3}, "Ni 3d": {"electrons_per_atom": 8.9, "centre_eV": -3.01, "lower_mark_eV": -4.6, "upper_mark_eV": -1.5}, "Ir 5d": {"electrons_per_atom": 8.1, "centre_eV": -3.61, "lower_mark_eV": -6.5, "upper_mark_eV": -1.3}, "Si 3p": {"electrons_per_atom": 2.9, "centre_eV": -4.14, "lower_mark_eV": -8.1, "upper_mark_eV": -1.1}}, "states_at_the_fermi_level_per_eV_per_atom": 0.34, "mean_states_per_eV_per_atom_in_ranges_from_the_fermi_level": {"−1.5 to 0 eV": 0.48, "−0.3 to 0 eV": 0.33, "0 to 0.3 eV": 0.41, "0 to 1.5 eV": 0.27}, "shares_at_the_fermi_level_percent": {"Sc 3d": 35, "Si 3p": 27, "Ir 5d": 14, "Ni 3d": 10, "the rest": 13}, "states_at_the_fermi_level_per_eV_per_atom_of_its_element": {"Sc 3d": 0.73, "Ni 3d": 0.21, "Ir 5d": 0.29, "Si 3p": 0.19}}, "ground_state": {"method": "r²SCAN", "program": "our DFT code", "energy_above_hull_meV_per_atom": 37, "magnetic_order": "none"}, "notes_on_the_results": {"notes": ["Within 1.5 eV of the Fermi level the density of states, per eV and atom and averaged over about 0.1 eV, is highest (0.72) at the lower end of that range. Within 1.5 eV of the Fermi level it is lowest (0.15) at +0.60 eV."]}, "run_times": {"this_property": ["Our DFT code, r²SCAN single point with density of states (12 atoms, 9×9×9 k-mesh, 17×17×17 k-mesh for the density of states): 31 s on 16 vCPUs (AMD EPYC)."]}}